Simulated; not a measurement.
{"step": "SiH4* → SiH3* + H*", "covered_by": "Cl*, 10 in the cell, or 8.5 a nm²", "face": "CoSi(100)", "about": "Part of a network of reactions for the thermal atomic layer deposition of CoSi on itself. The slab was cut from the crystal at rev-vdW-DF2's lattice (a = 4.419 Å), and is 7.5 Å thick, with its lowest 50% of atoms held and Co and Si outermost. In rev-vdW-DF2 it had the lowest surface energy, by only 1 to 3%, of 29 endings of 6 low-index faces that aren't polar, each in its smallest cell, at chemical potentials midway between those of the film's equilibria with its two neighbouring solids. In rev-vdW-DF2's tests of this slab with Cl, CO and an adatom, a finer k-mesh than the energies' moved an energy of adsorption by up to 0.008 eV (0.5%), a wider cell (where the site was the same) by 0.005 eV (0.3%), and more held layers by 0.01 eV (0.7%), where the percentages are of those energies' mean size. The clean slab has no moment in rev-vdW-DF2, but r²SCAN+rVV10 has a magnetic state that is 20 meV an atom lower, which isn't used.", "method": "Plane-wave PAW DFT in our DFT code. rev-vdW-DF2 made the structures and vibrations, from starts that learned potentials proposed, and r²SCAN+rVV10, optB88-vdW and RPBE are single points on those structures. optB88-vdW is close kin to rev-vdW-DF2, so their agreement shows little. RPBE has no dispersion, so it binds large fragments too weakly, to the slab and to each other. A star marks what is adsorbed. Energies are electronic, with no zero-point energy unless they say so. PET-MAD ran with D3 dispersion. The slab is Co48Si48, with its lowest 48 atoms held, in a cell of 1.17 nm² by 25 Å, with a dipole correction. Its k-mesh is 2×2 shifted for structures and 3×3 for energies, which are extrapolated from a Gaussian smearing of 0.2 eV. Each energy had a search for lower electronic states. rev-vdW-DF2's also tested for a magnet, and the other methods have spin only where it found one. In a bond or a structure the slab's atoms are marked (s) and the layer's (l), and z is from the slab's highest atom under the layer alone. Atoms count as bonded within 1.22 times the sum of their covalent radii plus 0.1 Å, and hollows of different stacking aren't told apart. Wavenumbers are with the slab held still, so by the reduced mass the stretch of a bond to one of its atoms is too low, by up to about half where that atom is much the lighter. The layer is held still too, so the stretch of a heavy atom's bond to one of its light atoms can be several times too low. The layer's copies are spectators, and whatever the equation names is added to them. Every structure has that same count, which stay whole on the slab but are arranged anew, and its energy is taken against the layer alone, as its own search arranged it, which needn't be the lowest way. What is added can squeeze the spectators into the rest of a small cell, which can cost more than on a wide face at this coverage. Only a metal atom that is added, bare or in a complex, may bond to spectators, and not if one of its ligands is their like. Any other bond to one counts as another species, and so as another step. Whether such a layer would form, or last at a process's temperature, isn't tested here. Each reactant and product is at its lowest found, in a cell of its own with the whole layer. But SiH4* was sought by landing the free molecule, so a lower form may lie behind a barrier. A path may pass through such a form, and the values still count from the given one.", "the_layer_alone_in_rev-vdW-DF2": {"copies_by_their_bonds": {"Cl to 1 Co and 1 Si": 8, "Cl to 1 Si": 2}, "it_rebuilds_the_face": "It moves atoms of the slab by up to about 1.1 Å."}, "search": "The learned potential PET-MAD began 18 scans and 40 guesses with the bonds half made, tried tops in 64 further arrangements of the spectators, and refined the lowest. DFT tried 2 of its lowest paths, and a lower one may exist. Moves between sites, of the spectators too, are taken to be faster than the step.", "known_errors": ["Against 15 barriers of small molecules on Ru, Rh, Ir and NiAl, derived from measurements (three are those of functionals that match molecular beams, one of them RPBE), the mean absolute error was 0.41 eV (46% of the mean size) in rev-vdW-DF2, 0.50 (55%) in r²SCAN+rVV10, 0.35 (39%) in optB88-vdW and 0.16 (18%) in RPBE. On average rev-vdW-DF2 put the 7 from the gas 0.56 eV (77%) too low, the 5 splittings on the surface 0.29 eV (31%) too low and the 3 recombinations 0.28 eV (22%) too high. In rev-vdW-DF2, 29 differences between them of over 0.2 eV (0.87 on average) were 58% off, and 86% had the right sign. So rev-vdW-DF2 missed our pass mark (0.2 eV and 25%, with differences under 50% off and 85% right in sign). RPBE met it. Trends between faces are barely tested. No measured case had a halogen, a precursor or a large ligand, or was on Mo or a silicide.", "That check is of clean faces. Among spectators only two values were checked, water's binding among O on Ru and CO's barrier to burning among O on Rh (with 0.44 of a layer, against the measured 0.5), and the mean absolute error was 0.18 eV (20% of the mean size) in rev-vdW-DF2, 0.33 (37%) in r²SCAN+rVV10, 0.18 (21%) in optB88-vdW and 0.27 (30%) in RPBE. These are too few for a pass.", "A lower arrangement may exist. A fragment that is no step's reactant has seldom had such a start.", "Of 161 random states and tops on covered faces, a search twice as long from another seed found one lower by over 0.1 eV for 29 (18%), by 1.12 eV at most, and only a higher one for 25. It found one for 1 of the 2 that had none.", "In 14 random cases with no spin in the narrower cells, VASP's r²SCAN+rVV10 gave the saddles' heights over their two ends within 0.008 eV of this program's on average (1.0% of their mean size), and 0.04 eV at worst."], "outcome": "The top is a saddle that was converged on DFT's forces, with a negative curvature along its mode. DFT relaxations from its two sides gave the structures before and after it. Those could stop at 0.05 eV/Å, so either may be a shelf and no true minimum.", "top_above_the_reactants_eV": {"covered": {"rev-vdW-DF2": 0.84, "r²SCAN+rVV10": 0.78, "optB88-vdW": 1.07, "RPBE": 1.65, "range": "0.87 eV, 80% of their mean size (0.29 eV without RPBE)"}, "clean": {"rev-vdW-DF2": 0.09, "r²SCAN+rVV10": 0.17, "optB88-vdW": 0.07, "RPBE": 0.11}}, "top_above_the_free_molecule_eV": {"covered": {"rev-vdW-DF2": 0.64, "r²SCAN+rVV10": 0.59, "optB88-vdW": 0.8, "RPBE": 1.76, "range": "1.17 eV, 123% of their mean size (0.21 eV without RPBE)", "signs": "agree"}, "clean": {"rev-vdW-DF2": -0.98, "r²SCAN+rVV10": -1.15, "optB88-vdW": -0.89, "RPBE": -0.4}}, "top_above_the_products_eV": {"covered": {"rev-vdW-DF2": 0.84, "r²SCAN+rVV10": 1.02, "optB88-vdW": 0.66, "RPBE": 0.78, "range": "0.36 eV, 44% of their mean size (0.36 eV without RPBE)"}, "clean": {"rev-vdW-DF2": 0.45, "r²SCAN+rVV10": 0.59, "optB88-vdW": 0.33, "RPBE": 0.37}}, "reaction_energy_eV": {"covered": {"rev-vdW-DF2": 0.0, "r²SCAN+rVV10": -0.24, "optB88-vdW": 0.41, "RPBE": 0.87, "range": "1.11 eV, 292% of their mean size (0.65 eV without RPBE)", "signs": "differ"}, "clean": {"rev-vdW-DF2": -0.36, "r²SCAN+rVV10": -0.41, "optB88-vdW": -0.27, "RPBE": -0.25}}, "rise_of_the_top_from_the_clean_face_eV": {"rev-vdW-DF2": 1.62, "r²SCAN+rVV10": 1.74, "optB88-vdW": 1.69, "RPBE": 2.16, "range": "0.54 eV, 30% of their mean size (0.12 eV without RPBE)", "signs": "agree"}, "rates": {"about": "By transition-state theory, at kT/h over the highest in free energy of the top and the two sides, with no tunnelling, diffusion or count of equivalent paths. Where two fragments meet, a constant is per site, and is to be multiplied by both coverages. The adsorbate's atoms vibrate harmonically on a rigid slab, with imaginary modes and those under 50 cm⁻¹ raised to that, which understates the entropy of what is loosely bound. They leave out the layer's own vibrations and the entropy of its arrangements.", "°C": [200, 300, 400], "forward": {"rev-vdW-DF2_zero_point_change_to_the_top_eV": -0.02, "rev-vdW-DF2_prefactor_over_the_top_at_300_°C_per_s": "2.9e+10", "log10_rate_constant_per_s": {"rev-vdW-DF2": [1.8, 3.3, 4.3], "r²SCAN+rVV10": [2.5, 3.8, 4.8], "optB88-vdW": [-0.7, 1.3, 2.6], "RPBE": [-6.9, -3.9, -1.8], "range": [9.4, 7.7, 6.6], "range_without_RPBE": [3.2, 2.5, 2.2]}}, "backward": {"rev-vdW-DF2_zero_point_change_to_the_top_eV": -0.05, "rev-vdW-DF2_prefactor_over_the_top_at_300_°C_per_s": "2.9e+13", "log10_rate_constant_per_s": {"rev-vdW-DF2": [5.0, 6.5, 7.6], "r²SCAN+rVV10": [3.0, 4.9, 6.3], "optB88-vdW": [6.8, 8.1, 9.0], "RPBE": [5.6, 7.1, 8.1], "range": [3.8, 3.2, 2.7], "range_without_RPBE": [3.8, 3.2, 2.7]}}, "from_the_gas": {"about": "Of an ideal gas that is trapped at every collision, and then either leaves or takes this step, on 15 sites a nm². It assumes a free way to where the path begins, which may be a ready hole in the layer, so the real chance may be orders of magnitude lower.", "collisions_per_site_and_s_at_10_Pa": [14000.0, 13000.0, 12000.0], "log10_chance_per_collision_if_the_way_in_is_free": {"rev-vdW-DF2": [-10.1, -8.8, -7.8], "r²SCAN+rVV10": [-9.5, -8.3, -7.4], "optB88-vdW": [-11.8, -10.2, -9.0], "RPBE": [-21.9, -18.6, -16.1], "range": [12.4, 10.3, 8.7], "range_without_RPBE": [2.3, 1.9, 1.6]}}}, "in_rev-vdW-DF2": {"apart": {"SiH4*": "it lies clear of the slab", "H*": "H to 2 Co", "SiH3*": "Si to 2 Co and 3 Si; H to 1 Co"}, "along_the_path": {"before": {"eV_against_the_top_on_the_structures_mesh": -0.55, "parting_Si1–H2_Å": 1.56, "bonded": "H to 1 Co"}, "top": {"eV_against_the_top_on_the_structures_mesh": 0.0, "parting_Si1–H2_Å": 2.22, "bonded": "Si to 1 Co; H to 1 Co"}, "after": {"eV_against_the_top_on_the_structures_mesh": -0.06, "parting_Si1–H2_Å": 2.63, "bonded": "Si to 1 Co and 1 Si; H to 2 Co"}}, "at_the_top": {"bonds_to_the_slab_Å": {"Si1–Co(s)": [2.37], "H2–Co(s)": [1.53]}, "own_bonds_Å": {"Si1–H3": 1.5, "Si1–H4": 1.48, "Si1–H5": 1.5}, "bader_charge_e": 0.04, "bader_charges_e": {"Si1": 2.1, "H2": -0.15, "H3": -0.65, "H4": -0.63, "H5": -0.63}, "work_function_eV": {"the_layer_alone": 5.66, "with_it": 5.61}, "moment_of_the_cell_μB": 0.41, "wavenumbers_cm-1": "513i 122 176 241 349 420 547 568 862 919 972 1790 2094 2140 2197", "to_the_nearest_spectators_Å": ["H5–Cl(l) 2.91", "H4–Cl(l) 3.03", "H3–Cl(l) 3.07"], "structure_Å": "Si1 0.00 0.00 1.51; H2 1.61 -0.45 0.05; H3 -0.82 1.22 1.83; H4 -0.77 -1.12 2.11; H5 1.29 0.19 2.25; Co(s) 0.35 -0.29 -0.81; Cl(l) 4.09 0.30 1.47; Cl(l) -2.33 -3.61 1.39; Cl(l) -3.02 3.30 1.36"}}, "notes": ["SiH4* is bound differently on the clean face (Si to 1 Co and 1 Si; H to 1 Co; H to 1 Si), so the two faces' values are of unlike states.", "On the clean face, the saddle's mode hardly changes the reacting Si–H distance, so it's mainly another motion, such as a turn, a slide or an approach to the slab.", "In RPBE the reactant lies above the free molecule at this structure, so barriers and rates from that state mean little there."], "doubts": ["Some of these results are doubtful; see the notes after them."], "notes_on_the_results": {"doubts": ["SiH4*, with the layer, moves an atom of the slab by about 1.15 Å, so it doesn't simply lie on the face as that was cut.", "On PET-MAD 7 of 32 starts of SiH4* on the clean face broke up, so it may split as it lands. Its state is only the lowest that stayed whole.", "H*, with the layer, moves an atom of the slab by about 1.17 Å, so it doesn't simply lie on the face as that was cut.", "SiH3*, with the layer, moves an atom of the slab by about 1.15 Å, so it doesn't simply lie on the face as that was cut.", "The top, with the layer, moves an atom of the slab by about 1.25 Å, so it doesn't simply lie on the face as that was cut.", "The top has a moment, but r²SCAN+rVV10 would make the whole slab a magnet. So that method ran without spin, and its energy includes rev-vdW-DF2's change with spin, of -0.00 eV."]}, "run_times": ["a search for a fragment's layers with the learned potential PET-MAD (114 atoms): 3,923 s on 16 vCPUs (AMD EPYC).", "anneals by molecular dynamics, and relaxations with a learned potential, and not DFT (106 atoms): 85 s on one shared H100.", "relaxations with a learned potential, and not DFT (106 atoms): 1 s on one shared H100.", "rev-vdW-DF2 relaxation of a slab in our DFT code, 5 runs (106 atoms): 100 to 143 s each on 16 vCPUs (AMD EPYC).", "rev-vdW-DF2 single point on a slab in our DFT code, with a search for lower electronic states, 4 runs (106 to 111 atoms): 36 to 966 s each on 16 vCPUs (AMD EPYC).", "a search for a fragment's poses with the learned potential PET-MAD (101 atoms): 378 s on 16 vCPUs (AMD EPYC).", "a search for a step's saddles with the learned potential PET-MAD, 2 runs (101 to 111 atoms): 1,190 to 2,591 s each on 16 vCPUs (AMD EPYC).", "a search for a fragment's poses among spectators with the learned potential PET-MAD (111 atoms): 963 s on 16 vCPUs (AMD EPYC).", "rev-vdW-DF2 search for a saddle and its ends in our DFT code, with the learned potential PET-MAD choosing the steps (111 atoms): 1,481 s on 16 vCPUs (AMD EPYC).", "r²SCAN+rVV10 single point on a slab in our DFT code, with a search for lower electronic states, 2 runs (106 to 111 atoms): 188 to 238 s each on 16 vCPUs (AMD EPYC).", "optB88-vdW single point on a slab in our DFT code, with a search for lower electronic states (106 atoms): 56 s on 16 vCPUs (AMD EPYC).", "RPBE single point on a slab in our DFT code, with a search for lower electronic states (106 atoms): 47 s on 16 vCPUs (AMD EPYC).", "optB88-vdW single point on a slab in our DFT code, with a search for lower electronic states (111 atoms): 638 s on 32 vCPUs (AMD EPYC).", "RPBE single point on a slab in our DFT code, with a search for lower electronic states (111 atoms): 561 s on 32 vCPUs (AMD EPYC).", "rev-vdW-DF2 force constants of an adsorbate by finite differences in our DFT code (111 atoms): 751 s on 16 vCPUs (AMD EPYC)."]}